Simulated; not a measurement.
{"formula": "ScRuGa2", "space_group": "P2_1/m", "property": "relaxed structure and formation energy", "method": {"name": "r²SCAN", "program": "dft", "known_error": "On alloys and other crystals with few anions or none in our tests, it missed measured formation enthalpies by 0.05 eV per atom and volumes by 1.5% on average. Its competing phases and elements may have used one too. Put on one zero, their energies agreed within 0.13 meV per atom in nine of ten, but about one magnetic run in fifty ended in another state."}, "notes": ["A learned potential took the relaxation's first steps, and DFT finished it. No distortion of lower symmetry was looked for, except any that an order of spins or orbitals brings, so the crystal may be unstable against one.", "The hull is built from a list of measured and predicted phases of these elements, in the same method. Most of those were relaxed by a learned potential and then loosely by DFT, which in a few left the potential's cell as it was.", "In our tests the cohesive energies of 22 transition metals missed by 0.4 eV per atom on average, and a compound carries its elements' errors in proportion.", "The states at the Fermi level are averaged over about 0.1 eV."], "structure": {"cell": {"a": 4.375, "b": 6.071, "c": 5.165, "beta": 107.34}, "sites": [["Sc", "2e", 0.0541, 0.25, 0.1491], ["Ru", "2e", 0.8761, 0.25, 0.6028], ["Ga", "4f", 0.4149, 0.0451, 0.7318]], "relaxed_in": "r²SCAN", "before_relaxation": {"source": "a calculated one from the Alexandria database", "space_group": "P2_1/m", "cell": {"a": 4.408, "b": 6.107, "c": 5.212, "beta": 107.38}, "sites": [["Sc", "2e", 0.0537, 0.25, 0.1495], ["Ru", "2e", 0.8752, 0.25, 0.6048], ["Ga", "4f", 0.4148, 0.0436, 0.7334]]}}, "values": {"formation_energy_eV_per_atom": -0.608, "energy_above_hull_meV_per_atom": 24, "cohesive_energy_eV_per_atom": 4.61, "band_gap_eV": 0.0, "states_at_fermi_level_per_eV_per_atom": 0.42, "unenhanced_sommerfeld_coefficient_mJ_per_K2_per_mol_of_atoms": 0.98, "density_g_per_cm3": 7.24, "volume_Å3_per_atom": 16.37, "magnetic_order": "none", "dimensions_of_bonding": 3, "is_polar": false, "nearest_neighbours_Å": {"Ga–Ga": 2.49, "Ru–Ga": 2.55, "Sc–Ru": 2.68}, "neighbours": {"Sc": "4 Ru (1 at 2.68, 1 at 2.69 and 2 at 3.27 Å), 10 Ga at 2.85 to 3.27 Å and 2 Sc at 3.37 Å", "Ru": "6 Ga (2 at 2.55, 2 at 2.57 and 2 at 2.62 Å) and 4 Sc (1 at 2.68, 1 at 2.69 and 2 at 3.27 Å)", "Ga": "3 Ga (1 at 2.49, 1 at 2.70 and 1 at 2.77 Å), 3 Ru (1 at 2.55, 1 at 2.57 and 1 at 2.62 Å) and 5 Sc at 2.85 to 3.27 Å"}, "shortest_distances_of_other_pairs_Å": {"Ru–Ru": 3.49}, "lowest_mixture_of_other_formulas": [{"formula": "Sc6Ru5Ga7", "space_group": "P6_3/mcm", "share_of_atoms": 0.375, "formation_energy_eV_per_atom": -0.683, "structure_is_by_analogy": true}, {"formula": "Sc2RuGa3", "space_group": "P6_3/mmc", "share_of_atoms": 0.375, "formation_energy_eV_per_atom": -0.709, "structure_is_by_analogy": true}, {"formula": "RuGa2", "space_group": "Fddd", "share_of_atoms": 0.25, "formation_energy_eV_per_atom": -0.439, "structure_is_from": "the Materials Project"}], "energy_above_that_mixture_meV_per_atom": 24}, "notes_on_the_results": {"notes": ["The formation energy is relative to hcp Sc (ferromagnetic in r²SCAN, unlike the real metal; the moments lower it by about 40 meV per atom), hcp Ru and α-Ga.", "Learned potentials relaxed some other structures of this formula and put them higher, and DFT didn't calculate them. The nearest is in space group Fm-3m, and is estimated to lie about 70 meV per atom higher.", "The relaxed crystal is itself among the listed phases, one from Alexandria.", "No lower state came from starting with parallel or opposed spins."]}, "run_times": {"relaxation_and_ground_state": ["The learned potential PET-MAD, first guess at the structure, which DFT may not use (8 atoms): 15 s on 4 vCPUs (Intel Xeon).", "r²SCAN single point, 7 runs (8 atoms): from 8 s (240 k-points, light settings) to 31 s (240 k-points, spin-polarised, light settings) on 4 vCPUs (AMD EPYC), summing to 1.9 min.", "r²SCAN single point, 5 runs: from 10 s (8 atoms, 700 k-points) to 15 s (16 atoms, 120 k-points, spin-polarised, light settings) on 16 vCPUs (AMD EPYC), summing to 64 s.", "r²SCAN relaxation (8 atoms, 320 k-points, 7 steps): 13 s on 16 vCPUs (AMD EPYC).", "r²SCAN single point with band energies (8 atoms, 350 k-points, bands at 491 k-points): 15 s on 16 vCPUs (AMD EPYC).", "Together these used 33 vCPU-minutes."]}}